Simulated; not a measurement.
{"formula": "SrPb3", "space_group": "Pm-3m", "property": "Bader charges", "method": {"name": "r²SCAN, with Bader's analysis of the density", "program": "our DFT code", "known_error": "In our tests on over 100 crystals, our DFT code's and VASP's mean charges of an element differed by 0.01 e in the median, and by about 0.3 e at most, in perchlorates, where our DFT code's match a calculation with all the electrons."}, "notes": ["A Bader charge is not an oxidation state: in a salt it's usually smaller, and in an alloy it also counts how the atoms share the space.", "Our own script averages the atoms' charges, and gives any maximum of the density on a bond between two like atoms of a non-metal or metalloid to those atoms.", "Electrons between the atoms, as in an electride, count as an atom's unless the density has a maximum there.", "The values leave out spin–orbit coupling.", "The remaining notes are on the crystal's structure and ground state.", "A real form can lie above another if it is made at high pressure or temperature. DFT can also misrank two forms, as r²SCAN puts rutile above anatase, and hcp Co above bcc."], "caution": "The crystal's structure or ground state is in some doubt; see the notes after the results.", "structure": {"cell": {"a": 5.005}, "sites": [["Sr", "1a", 0, 0, 0], ["Pb", "3c", 0, 0.5, 0.5]], "relaxed_in": "r²SCAN", "starting_structure": "a measured one from the Crystallography Open Database"}, "values": {"mean_charges_e": {"Sr": 1.31, "Pb": -0.44}, "mean_basin_volumes_Å3": {"Sr": 20.2, "Pb": 35.0}}, "ground_state": {"method": "r²SCAN", "program": "our DFT code", "energy_above_hull_meV_per_atom": 8, "magnetic_order": "none"}, "notes_on_the_results": {"notes": ["The remaining notes are on the crystal's structure and ground state.", "The crystal's relaxation began in space group P4/mmm with 4 atoms in the primitive cell, and ended within 0.03 Å of the higher symmetry of space group Pm-3m.", "The crystal lies 8 meV per atom above another structure of this formula, one built by analogy with a form of SrPb₃, in space group R3m.", "Spin–orbit coupling takes the ground state's density of states at the Fermi level from 0.25 to 0.42 per eV per atom."]}, "run_times": {"this_property": ["Our DFT code, r²SCAN single point with Bader charges (4 atoms, 1,694 k-points): 15 s on 4 vCPUs (AMD EPYC)."]}}